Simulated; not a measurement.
{"formula": "Pb2ZrTiO6", "space_group": "R3m", "property": "point defect", "of": {"defect": "Ni on Ti's site"}, "method": {"name": "HSE06 supercell at one k-point, with the atoms relaxed from where r²SCAN left them after a search in PBEsol, and corrected for its size, with r²SCAN's changes of energy in a larger supercell of 130 atoms", "program": "VASP 6.6.1, with our DFT code for the band gap and the permittivities, and pydefect 0.10.1 for the correction", "known_error": "Twelve levels of V to Ni in five semiconductors, none an oxide or halide, lay 0.2 eV too near the valence band on average and up to 0.75; those tests had no larger supercell and no relaxation in the hybrid. This method failed a later check on 3d metals on a host atom's site, though it would have passed without the cases in Ge. It missed 10 of 29 measured levels, and we allowed at most a fifth. With each missed one put at a band edge, it was off by 22% of the gap on average, and a guess of mid-gap by 22%. That leaves out 16 more, which it hadn't settled or hadn't been run for. Of the 14 in hosts other than Ge it missed 1, and was off by 9%, against that guess's 22%."}, "notes": ["Charges from +2 to −4 were calculated, in a supercell of 60 atoms whose images lie 10.0 Å apart. There, at one mean-value k-point, away from Γ, VASP relaxed 49 defect structures with PBEsol, and then, with r²SCAN, the best at each charge that the defect held. A relaxation stops, often at its first step in the second functional, once it is predicted to gain under 4 meV more in the first or 8 meV in the second, and that gain is counted. One that runs out of steps may have up to 50 meV left. The size correction (after Kumagai and Oba) uses a static permittivity of 30 to 171 by axis.", "Only the nearest neighbours are listed, so longer bonds may be left out.", "The remaining notes are on the crystal's structure and ground state.", "In a wide-gap oxide of Ti, V, Nb, Ta, Mo or W, the gap in r²SCAN is typically 0 to 15% below the measured edge of absorption, by our tests."], "caution": "Some of these results are doubtful; see the notes after them.", "structure": {"cell": {"a": 5.735, "c": 14.245}, "sites": [["Pb", "3a", 0, 0, 0], ["Pb", "3a", 0, 0, 0.4975], ["Zr", "3a", 0, 0, 0.7296], ["Ti", "3a", 0, 0, 0.2297], ["O", "9b", 0.1667, 0.8333, 0.2936], ["O", "9b", 0.1768, 0.8232, 0.7987]], "relaxed_in": "r²SCAN", "starting_structure": "a calculated one from the Materials Project"}, "values": {"host_band_gap_eV": 3.89, "stable_charges": [2, -1, -2, -4], "further_charges_may_be_stable": true, "transition_levels": [{"charges": "+2/-1", "above_valence_band_eV": 0.41, "below_conduction_band_eV": 3.49}, {"charges": "-1/-2", "above_valence_band_eV": 0.49, "below_conduction_band_eV": 3.4}, {"charges": "-2/-4", "above_valence_band_eV": 3.88, "below_conduction_band_eV": 0.02}]}, "ground_state": {"method": "r²SCAN", "program": "our DFT code", "energy_above_hull_meV_per_atom": 31, "magnetic_order": "none"}, "notes_on_the_results": {"notes": ["VASP then relaxed the perfect cell and eight of the defect's structures in HSE06, on the same lattice. The perfect cell's atoms moved by up to 0.03 Å, which gained 0.04 eV, and the defect's structures were given the same moves beforehand. The valence-band top is the perfect cell's highest level, moved by r²SCAN's step from its k-point to the true top. The gap of 3.89 eV is HSE06's by our DFT code on r²SCAN's structure, plus the 0.01 eV by which relaxing widened it at the cell's k-point. These values leave out spin–orbit coupling, which narrows the ground state's gap by 0.04 eV.", "With r²SCAN, VASP also relaxed the states that are stable or nearly so in a larger supercell, of 130 atoms whose images lie 12.8 Å apart, and corrected them likewise. That changed their energies by +0.08 eV at +2, −0.03 eV at +1, 0.00 eV at 0, +0.03 eV at −1, +0.04 eV at −2, −0.11 eV at −3 and −0.02 eV at −4. HSE06 wasn't run in that cell, and its energies at those charges are given the same changes.", "As the Fermi level rises through the gap, the defect's charge goes from +2 to −1, then −2, then −4. (+2/−1) lies 0.41 eV above the valence-band top and 3.49 eV below the conduction-band bottom. It takes more than one electron at once (negative U), and there the charge +1 lies 0.41 eV higher and 0 lies 0.03 eV higher. (−1/−2) lies 0.49 eV above the valence-band top and 3.40 eV below the conduction-band bottom. (−2/−4) lies 3.88 eV above the valence-band top and 0.02 eV below the conduction-band bottom. It takes more than one electron at once (negative U), and there the charge −3 lies 0.33 eV higher.", "Counting from the valence-band top, the study from r²SCAN's energies, in HSE06's gap of 3.88 eV on r²SCAN's structure, has (+2/0) at 0.22 eV; (0/−1) at 1.05 eV; (−1/−2) at 1.10 eV; (−2/−4) at 3.62 eV.", "At a charge of −2, with two unpaired electrons and 86% of the atoms' spin on one Ni, it has 6 O at 2.05 to 2.12 Å, where Ti had 6 O at 1.88 to 2.10 Å. At a charge of −1, with one unpaired electron and 77% of the atoms' spin on one Ni, it has 6 O at 1.91 to 2.10 Å, where Ti had 6 O at 1.88 to 2.10 Å. At a charge of −4, it has 2 O at 1.82 Å, where Ti had 6 O at 1.88 to 2.10 Å (of which 4 O are now 2.33 to 3.28 Å away), and lies 1.2 Å off the site. At a charge of +2, it has 6 O at 1.82 to 1.89 Å, where Ti had 6 O at 1.88 to 2.10 Å, and lies 0.4 Å off the site, and 2 O atoms have moved 0.7 to 0.8 Å off their sites, and two O have formed a bond of 1.42 Å.", "The defect's own relaxation in HSE06 gained 0.05 eV at +2, 0.05 eV at +1, 0.04 eV at 0, 0.04 eV at −1, 0.04 eV at −2, 0.15 eV at −3 and 0.05 eV at −4.", "The following capture's numbers are only for information, and aren't settled, since one of its two states isn't counted as stable. At a charge of +2 the defect can capture an electron from the conduction-band bottom, which frees 3.08 eV. The atoms then move, by 15.8 amu^½ Å in mass-weighted distance, and give 0.65 eV to phonons, so the emission peaks at 2.42 eV. Of that relaxation, 0.29 eV is the correction for the cell's size, mostly for the ions' polarisation beyond it. The motion and its forces are only those within the cell. By the forces that set off that motion, the phonons' mean energy is 114 meV, and so the Huang–Rhys factor is 5.7. That makes the band 0.64 eV wide at half its height in the cold, and 0.65 eV at 300 K. The two states' parabolas cross 2.2 eV up, which is the classical barrier to capture without light. Any error in HSE06's gap passes into these energies. This capture is at the level (+2/+1), 0.82 eV above the valence-band top and 3.08 eV below the conduction-band bottom. That isn't among the levels above, since the state at a charge of +1 misses being stable by 0.41 eV where it comes nearest. In that state, with one unpaired electron and 32% of the atoms' spin on three O and two Pb, it has 6 O at 1.87 to 1.92 Å, where Ti had 6 O at 1.88 to 2.10 Å.", "Where Ni has a partly filled d or f shell, its levels are less sure, since its starting structures and spins come from semilocal functionals, and a hybrid too can misplace such a shell. That near the conduction-band bottom, and at so high a charge, (−2/−4) may not lie in the gap at all, given the error of the correction for the cell's size.", "In the study in r²SCAN, the last electron at a charge of −4 is bound hardly more deeply, if at all, than one that traps itself in the perfect crystal, which gains 0.39 eV with its self-interaction avoided. So it may belong or pass to the host, and that charge may not be stable. In such a compound of Pb and Ti, HSE06's gap may be too wide as well as too narrow, and the levels' depths err with it.", "The functionals r²SCAN and HSE06 agree that this defect can turn positive (a donor level) or negative (an acceptor level), but not on its charges: in r²SCAN it is stable at a charge of +2, 0, −1, −2 and −4; in HSE06 at +2, −1, −2 and −4. A level counts here however deep it is, and needn't dope the crystal. Further charges may be stable in HSE06. The defect has no settled list of charges in DD-RSH-CAM. Of the levels that can be compared, (−1/−2) differs most: r²SCAN and HSE06 put it 28% and 13% of the way up their gaps, and differ by 15% of the gap. Levels that aren't settled in DD-RSH-CAM are left out of this comparison, and the functionals may differ more on those. These results aren't independent: each hybrid starts from r²SCAN's structures and spins and tries no other charge, and r²SCAN takes HSE06's band edges.", "The remaining notes are on the crystal's structure and ground state.", "Another structure of this formula, one from the Materials Project in space group P4mm, lies 10 meV per atom below the crystal."]}, "run_times": {"this_property": ["Our DFT code, r²SCAN single point (10 atoms, 4×4×4 k-mesh): 6 s on 4 vCPUs (AMD EPYC).", "Our DFT code, HSE06 single point with band energies (10 atoms, 50 k-points, bands at 3 k-points): 34 s on 16 vCPUs (AMD EPYC).", "Our DFT code, r²SCAN single point with band energies (10 atoms, 5×5×5 k-mesh, bands at 4 k-points): 7 s on 4 vCPUs (AMD EPYC).", "Our DFT code, r²SCAN DFPT Γ-point phonons, permittivity and Born charges with their ground state (10 atoms, 4×4×4 k-mesh, further k-points of its own for the field's response): 17 s on 16 vCPUs (AMD EPYC).", "Our DFT code, r²SCAN DFPT Γ-point phonons with their ground state (10 atoms, 320 k-points): 36 s on 16 vCPUs (AMD EPYC).", "pydefect, finite-size charge corrections, 67 runs: 1 to 5 s each on 4 vCPUs (AMD EPYC), summing to 3.2 min.", "Its runs, timed or not, include those on the perfect crystal, and the semilocal search for the defect's structures."]}}